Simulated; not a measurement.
{"formula": "Cs2LiVF6", "space_group": "C2/m", "property": "magnetic ordering temperature, exchange couplings and magnons", "method": {"name": "r²SCAN+U (U = 1 eV on V) fit to collinear orders' energies, with a classical Monte Carlo", "program": "The DFT code and UppASD 6.0.2", "known_error": "On oxides and fluorides with a U it was mostly too low, and came within a quarter of the measured ordering temperature for 7 of 9 in our first test but only 1 of 11 in a second, where it gave 0.1 to 2 times the measured one, and it was far too high for a ferromagnetic iodide."}, "notes": ["These values belong to the calculated collinear order, which may well not be the real one, and another order would have others.", "The couplings are from the energies of collinear orders, with the relaxed crystal held. 18 runs were made, in cells of up to 40 atoms. The k-meshes have 16 to 36 points.", "The model leaves out anisotropy, which can hold a collinear order against a small gain.", "The Curie–Weiss temperature is much rougher than an ordering temperature, and can have the wrong sign where couplings compete.", "A coupling's neighbours are the number of such pairs that an atom of its first site has, on average.", "With the same couplings, quantum spins S would have mean-field and Curie–Weiss temperatures (S + 1)/S times as large as these classical ones.", "With a U the couplings and magnons may still be too strong. Classical spins order too low, which can hide that in the temperature.", "The remaining notes are on the crystal's structure and ground state.", "In our tests on five chlorides and bromides, the gap in r²SCAN with a U was up to 1.5 eV too narrow. We have tested no fluoride, whose gap may be several eV too narrow.", "r²SCAN+U can choose the wrong magnetic order, or give one to a crystal that really has none.", "With a U, an order of the d orbitals can distort a crystal far more than it really does."], "caution": "Some of these results are doubtful; see the notes after them.", "structure": {"cell": {"a": 10.875, "b": 6.216, "c": 5.099, "beta": 90.23}, "sites": [["Cs", "4i", 0.333, 0, 0.2241], ["Li", "2a", 0, 0, 0], ["V", "2c", 0, 0, 0.5], ["F", "4i", 0.1399, 0, 0.745], ["F", "8j", 0.0704, 0.2118, 0.2672]], "relaxed_in": "r²SCAN+U (U = 1 eV on V)", "starting_structure": "a calculated one, made by putting other elements into a structure from the Materials Project or the Crystallography Open Database and relaxing it with the learned potential PET-OMat"}, "values": {"curie_temperature_K": null, "mean_field_temperature_K": null, "curie_weiss_temperature_K": -0.6, "model_keeps_the_order": false, "magnon_bandwidth_meV": null, "mean_spins_with_what_they_induce_μB": {"V": 2.0}, "chief_couplings": [{"pair": "V–V", "distance_Å": 5.1, "neighbours": 2, "J_meV": -0.08}, {"pair": "V–V", "distance_Å": 6.22, "neighbours": 2, "J_meV": 0.0}, {"pair": "V–V", "distance_Å": 6.26, "neighbours": 4, "J_meV": 0.0}, {"pair": "V–V", "distance_Å": 8.04, "neighbours": 4, "J_meV": 0.0}, {"pair": "V–V", "distance_Å": 8.06, "neighbours": 4, "J_meV": 0.0}, {"pair": "V–V", "distance_Å": 8.09, "neighbours": 4, "J_meV": 0.0}]}, "ground_state": {"method": "r²SCAN+U", "program": "dft", "energy_above_hull_meV_per_atom": 14, "magnetic_order": "ferromagnetic", "kind_of_order_is_decided_in_this_method": false}, "notes_on_the_results": {"notes": ["They are fitted to E = −Σ J e·e over pairs of unit vectors, so a positive J favours parallel spins. There are 6 couplings, out to 8.1 Å, which take in those of longer bonds. The fit misses the energies by 0.00 meV per spin, where those energies span 0.17 meV per spin. One of the orders lies 0.16 meV per spin below the calculated order.", "All of one atom's couplings add up to: V −0.16 meV.", "Cooled in UppASD, the model ends in a spiral or canted state, 0.16 meV per spin below this order. In that state the V–V pairs at 5.10 Å that are parallel in this order have a mean cosine of −1.00, and the V–V pairs at 6.26 Å that are parallel in this order have a mean cosine of −0.08.", "In a classical Monte Carlo (UppASD) the cooled state orders at 0.13 K, against 0.67 K in mean field. Since that state isn't the collinear order that was calculated, neither of its temperatures is given as a value. In one direction its order has next to no stiffness, since its layers or chains are hardly coupled or since couplings cancel, and a lone layer or chain of such spins never quite orders. So the Monte Carlo's figure is only an estimate: the temperature at which the order spreads across the finite sample that was simulated, or across one of its layers. Whether and where the real crystal orders would depend on its anisotropy and on quantum fluctuations, which are left out.", "The remaining notes are on the crystal's structure and ground state.", "The crystal's structure is within 0.1 Å of space group P-3m1.", "The crystal's relaxation began in space group P-3m1 with 10 atoms in the primitive cell, and didn't keep that symmetry.", "The magnetic order is undecided, since the lowest states are too close to rank with confidence.", "The gap depends on the order: in r²SCAN+U and on the same k-points, another state, with opposed spins and no net moment, has a gap that is 0.08 eV wider."]}, "run_times": {"this_property": ["r²SCAN+U single point, 6 runs (20 atoms, spin-polarised): from 13 s (30 k-points) to 30 s (36 k-points) on 4 vCPUs, summing to 2.5 min.", "r²SCAN+U single point, 12 runs (spin-polarised): from 7 s (20 atoms, 36 k-points) to 33 s (40 atoms, 18 k-points) on 16 vCPUs, summing to 3.9 min.", "UppASD, classical Heisenberg Monte Carlo temperature scan with the model's ground state (1 spin and 10 couplings per cell, supercells of some thousands of spins): 22 s on 16 vCPUs (AMD EPYC).", "Together these used 78 vCPU-minutes."]}}